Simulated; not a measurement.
{"property": "hyperfine couplings of a paramagnetic defect, as ESR and ENDOR would see them", "host": "orthorhombic Si₂N₂O", "formula": "Si2N2O", "defect": "O on a site of N", "symbol": "O_N", "charge": 0, "spin_S": "1/2", "method": "Every coupling is calculated by DFT, and not measured, in the plane-wave PAW program VASP 6.6.1 (a patched build), with the tensors as in Szász, Hornos, Marsman and Gali (Phys. Rev. B 88, 075202). Each is under its method's name: the screened hybrid HSE06; DD-PBE0, an unscreened hybrid with a share of 1/ε∞ = 0.311 of exact exchange (with ε∞ from r²SCAN in our DFT code); the meta-GGA r²SCAN; or the GGA PBEsol. With less exact exchange a trapped carrier tends to spread further. The cell has 160 sites, on r²SCAN's lattice from our DFT code, with the Γ point alone, a cutoff of 400 eV and the PAW files N, O and Si_GW. The starting structure and the spin came from an earlier search over sites, shapes and spins, in r²SCAN and HSE06 in our DFT code. HSE06 relaxed it at that spin, aiming at forces under 0.05 eV/Å. Each method was then made self-consistent at that one structure and spin, from HSE06's orbitals. The contact term includes VASP's perturbative term for the core's polarisation at N and O, which VASP finds with a GGA's potential in every method. It leaves out the frozen core's polarisation at Si. The calculation is scalar-relativistic, with no spin–orbit coupling, and so has no g shift and no orbital term. It has no vibrations either. Nuclear spins, moments and abundances are from EasySpin's table, after Stone (IAEA INDC(NDS)-0658 and 0650).", "lab_check": "For nuclei other than transition-metal guests' own, the method passed its check against 73 measured couplings of 45 centres: HSE06's median error in a coupling's size was 7%, with 65 within 30%. DD-PBE0's was 7%, r²SCAN's 10% and PBEsol's 19%. HSE06's median error in 16 measured quadrupole couplings' sizes was 8%, and 58 of 71 centres had the point group of their source's model. Signs weren't checked, and many of the measured values were read from abstracts or from others' tables. Another 8 measured centres have no finished calculation.", "known_error": "In tests in HSE06 on a few centres, the largest coupling of the atom with the most spin changed by up to 7% in a cell twice as large (5 centres, in SiC, AlN, Si₃N₄ and HfO₂), by up to 3% with a higher cutoff and finer grids (9 centres), and by under 1% when relaxed further (10). In the first two of those tests, weaker couplings changed by up to 11% and 6%. All of those were at the Γ point. For five more centres in smaller cells of InGaZnO₄, In₂O₃ and ZnO, three of them at a mean-value point, the higher cutoff and finer grids changed none by over 4%. In narrower gaps the spin reaches further, and the errors are larger: for Se⁺ in Si, in PBEsol, 512 sites on a mesh changed the nearest Si's coupling by about 20%, and a weaker one by over a factor of two. Each PAW file was tested on a few small radicals or free ions, against all-electron X2C in PySCF in the same functional, with the coupling's operator by our own code. Each isotope below has VASP's error in a for the worst test with s-like spin, and for the worst with pure p or d spin, whose a comes from polarisation alone, where there was such a test. Those errors are percentages of the all-electron HSE06 value, and a positive one lies on the side away from zero. With p or d spin, much of r²SCAN's and PBEsol's difference from HSE06 in a is this error in the core's treatment, so b and the atoms' spins compare the functionals more fairly. The field gradients weren't tested in that way. Quadrupole couplings of B, Zn, Ga, Ge and In may be somewhat off. Searching 61 defects again, with three times the random moves, found a lower state at 7 of their 183 stable charges (4%).", "definitions": "Couplings are for H = S·A·I, with the state's whole spin S, and include the sign of the isotope's magnetic moment. The isotropic part a is the contact term. The axial part b is half of the dipolar principal value of largest size, so an axial tensor has a + 2b along its axis and a − b across it. At g = 2, 28.0 MHz splits a line by 1 mT. Vzz is the electric field gradient's principal value of largest size, and η is |Vxx − Vyy|/|Vzz|. In the methods other than HSE06, b and Vzz are from the principal values whose axes lie nearest to HSE06's. An atom's spin is the net spin, in electrons, of all the space that is nearer to it than to any other atom, so a vacancy's is shared among its neighbours. The parts by angular momentum are those within its PAW sphere, which misses much of a diffuse orbital and can take in some of a neighbour's. Places are in Å from the defect's middle. They and the axes are in the Cartesian frame of the primitive cell below. A small v is a vacancy.", "notes": ["In the search this charge was never the lowest, at any Fermi level in the gap, so it would be seen only out of equilibrium, as after light or irradiation."], "structure_in_HSE06": {"in_words": "One O lies on a 3-fold site of N, with 2 Si at 1.63 Å.", "atoms_as_element_x_y_z_spin": ["O 0.00 0.00 0.00 0.00", "Si -0.46 -0.02 1.57 0.00", "Si 0.85 -1.13 -0.82 0.00", "Si -0.89 2.48 -1.21 0.63"]}, "spin_on_all_atoms_by_element": {"HSE06": {"N": 0.21, "O": 0.14, "Si": 0.65}, "DD-PBE0": {"N": 0.21, "O": 0.13, "Si": 0.66}, "r²SCAN": {"N": 0.21, "O": 0.14, "Si": 0.65}, "PBEsol": {"N": 0.22, "O": 0.14, "Si": 0.63}}, "isotopes": {"¹⁷O": {"I": "5/2", "γ/2π_MHz/T": -5.774, "Q_barn": -0.0256, "natural_abundance_percent": 0.038, "tests_on_radicals": {"with s-like spin": {"all_electron_a_in_HSE06_MHz": -275, "VASP's_error_percent": {"HSE06": 3, "r²SCAN": 15, "PBEsol": 6}}, "with pure p spin": {"all_electron_a_in_HSE06_MHz": -58.8, "VASP's_error_percent": {"HSE06": 5, "r²SCAN": 69, "PBEsol": 19}}, "VASP's_error_in_b_in_HSE06_percent": 2}}, "²⁹Si": {"I": "1/2", "γ/2π_MHz/T": -8.465, "natural_abundance_percent": 4.6832, "tests_on_radicals": {"with s-like spin": {"all_electron_a_in_HSE06_MHz": -416, "VASP's_error_percent": {"HSE06": 1, "r²SCAN": -5, "PBEsol": 2}}, "with pure p spin": {"all_electron_a_in_HSE06_MHz": -145, "VASP's_error_percent": {"HSE06": 3, "r²SCAN": -15, "PBEsol": 8}}, "VASP's_error_in_b_in_HSE06_percent": -1}}, "¹⁴N": {"I": "1", "γ/2π_MHz/T": 3.078, "Q_barn": 0.02044, "natural_abundance_percent": 99.632, "tests_on_radicals": {"with s-like spin": {"all_electron_a_in_HSE06_MHz": 127, "VASP's_error_percent": {"HSE06": 2, "r²SCAN": 13, "PBEsol": 5}}, "with pure p spin": {"all_electron_a_in_HSE06_MHz": 26.2, "VASP's_error_percent": {"HSE06": 6, "r²SCAN": 67, "PBEsol": 22}}, "VASP's_error_in_b_in_HSE06_percent": 3}}}, "about_the_shells": "No symmetry was imposed on the runs. The approximate point group has those of the crystal's operations that keep the nearby atoms within 0.07 Å (0.2 Å in a flexible network, if its bonds match), and the main spins and their couplings within 15%, in HSE06 or on a mesh if one was run. Spins and tensors are averaged over it, since the supercell and its k-point often have less symmetry than the defect. Where they split like nuclei by more than that, the group found is too low. A shell is the nuclei of one element that lie about as far from the defect's middle and whose principal values match within about 5% of the largest, by symmetry or by chance. Its values are their mean, and its place, neighbours and axis are those of one of them. Only the defect's own atoms, those with the most spin and the most strongly coupled are given, and none that lies nearly as close to the defect's image in the next cell. The values are for one frozen structure, whose spin can be gathered on fewer atoms than ESR finds. A real centre that hops or tunnels between like distortions shows their average, and one on another of the host's sites may differ.", "approximate_point_group": "C1", "shells": [{"nucleus": "¹⁷O", "count": 1, "role": "the defect's own", "place_Å": "0.00 0.00 0.00", "from_the_nearest_atom_with_the_most_spin_Å": 2.9, "neighbours": "2 Si at 1.63 Å", "spin_on_each_atom": {"HSE06": 0.0, "DD-PBE0": 0.0, "r²SCAN": 0.0, "PBEsol": 0.001}, "isotropic_a_MHz": {"HSE06": 0.07, "DD-PBE0": 0.13, "r²SCAN": -0.09, "PBEsol": -0.26}, "core's_part_of_a_in_HSE06_MHz": -0.02, "axial_b_MHz": {"HSE06": -0.16, "DD-PBE0": -0.16, "r²SCAN": -0.16, "PBEsol": -0.16}, "principal_values_in_HSE06_MHz": [-0.25, 0.24, 0.22], "axis_of_b_in_HSE06": "-0.36 0.86 -0.38", "quadrupole_coupling_eQVzz/h_MHz": {"HSE06": -5.19, "DD-PBE0": -5.22, "r²SCAN": -5.0, "PBEsol": -4.91}, "η_in_HSE06": 0.35}, {"nucleus": "²⁹Si", "count": 1, "role": "the one with the most spin in HSE06", "place_Å": "-0.89 2.48 -1.21", "neighbours": "1 O at 1.62 Å and 2 N at 1.75 Å", "spin_on_each_atom": {"HSE06": 0.627, "DD-PBE0": 0.631, "r²SCAN": 0.624, "PBEsol": 0.596}, "spin_in_its_sphere_in_HSE06": {"s": 0.107, "p": 0.169, "d": 0.018}, "isotropic_a_MHz": {"HSE06": -985, "DD-PBE0": -992, "r²SCAN": -999, "PBEsol": -946}, "axial_b_MHz": {"HSE06": -60.2, "DD-PBE0": -60.9, "r²SCAN": -59.2, "PBEsol": -55.6}, "principal_values_in_HSE06_MHz": [-1105, -925, -924], "axis_of_b_in_HSE06": "-0.40 0.83 -0.39"}, {"nucleus": "¹⁷O", "count": 1, "place_Å": "-2.09 1.69 -0.45", "from_the_nearest_atom_with_the_most_spin_Å": 1.62, "neighbours": "2 Si at 1.62 to 1.63 Å", "spin_on_each_atom": {"HSE06": 0.087, "DD-PBE0": 0.086, "r²SCAN": 0.088, "PBEsol": 0.09}, "spin_in_its_sphere_in_HSE06": {"s": 0.004, "p": 0.063}, "isotropic_a_MHz": {"HSE06": -37.1, "DD-PBE0": -38.0, "r²SCAN": -41.3, "PBEsol": -34.2}, "core's_part_of_a_in_HSE06_MHz": 11.2, "axial_b_MHz": {"HSE06": -14.5, "DD-PBE0": -14.5, "r²SCAN": -15.0, "PBEsol": -14.2}, "principal_values_in_HSE06_MHz": [-66.1, -23.2, -22.1], "axis_of_b_in_HSE06": "0.09 0.86 -0.50", "quadrupole_coupling_eQVzz/h_MHz": {"HSE06": -4.43, "DD-PBE0": -4.46, "r²SCAN": -4.18, "PBEsol": -4.16}, "η_in_HSE06": 0.57}, {"nucleus": "¹⁴N", "count": 2, "place_Å": "0.39 2.98 -0.13", "from_the_nearest_atom_with_the_most_spin_Å": 1.75, "neighbours": "3 Si at 1.71 to 1.75 Å", "spin_on_each_atom": {"HSE06": 0.061, "DD-PBE0": 0.061, "r²SCAN": 0.06, "PBEsol": 0.061}, "spin_in_its_sphere_in_HSE06": {"s": 0.008, "p": 0.035}, "isotropic_a_MHz": {"HSE06": 23.8, "DD-PBE0": 23.8, "r²SCAN": 25.5, "PBEsol": 23.8}, "core's_part_of_a_in_HSE06_MHz": -2.38, "axial_b_MHz": {"HSE06": 2.98, "DD-PBE0": 2.99, "r²SCAN": 3.02, "PBEsol": 2.86}, "principal_values_in_HSE06_MHz": [29.7, 20.8, 20.7], "axis_of_b_in_HSE06": "0.91 -0.21 0.36", "quadrupole_coupling_eQVzz/h_MHz": {"HSE06": -2.15, "DD-PBE0": -2.17, "r²SCAN": -2.06, "PBEsol": -2.0}, "η_in_HSE06": 0.27}, {"nucleus": "¹⁴N", "count": 1, "place_Å": "0.53 4.31 -2.54", "from_the_nearest_atom_with_the_most_spin_Å": 2.67, "neighbours": "3 Si at 1.73 to 1.74 Å", "spin_on_each_atom": {"HSE06": 0.057, "DD-PBE0": 0.057, "r²SCAN": 0.057, "PBEsol": 0.059}, "spin_in_its_sphere_in_HSE06": {"s": 0.003, "p": 0.029}, "isotropic_a_MHz": {"HSE06": 8.47, "DD-PBE0": 8.61, "r²SCAN": 10.1, "PBEsol": 8.08}, "core's_part_of_a_in_HSE06_MHz": -2.25, "axial_b_MHz": {"HSE06": 2.54, "DD-PBE0": 2.54, "r²SCAN": 2.65, "PBEsol": 2.5}, "principal_values_in_HSE06_MHz": [13.6, 5.94, 5.92], "axis_of_b_in_HSE06": "0.80 0.42 -0.43", "quadrupole_coupling_eQVzz/h_MHz": {"HSE06": -1.99, "DD-PBE0": -2.01, "r²SCAN": -1.9, "PBEsol": -1.81}, "η_in_HSE06": 0.04}, {"nucleus": "¹⁷O", "count": 1, "place_Å": "-2.02 5.21 -3.06", "from_the_nearest_atom_with_the_most_spin_Å": 3.48, "neighbours": "2 Si at 1.62 Å", "spin_on_each_atom": {"HSE06": 0.036, "DD-PBE0": 0.036, "r²SCAN": 0.036, "PBEsol": 0.037}, "spin_in_its_sphere_in_HSE06": {"s": 0.001, "p": 0.005}, "isotropic_a_MHz": {"HSE06": -7.25, "DD-PBE0": -7.29, "r²SCAN": -9.4, "PBEsol": -7.5}, "core's_part_of_a_in_HSE06_MHz": 0.84, "axial_b_MHz": {"HSE06": -1.45, "DD-PBE0": -1.47, "r²SCAN": -1.69, "PBEsol": -1.34}, "principal_values_in_HSE06_MHz": [-10.2, -5.82, -5.78], "axis_of_b_in_HSE06": "-0.05 0.77 -0.64", "quadrupole_coupling_eQVzz/h_MHz": {"HSE06": -5.46, "DD-PBE0": -5.49, "r²SCAN": -5.22, "PBEsol": -5.14}, "η_in_HSE06": 0.05}, {"nucleus": "¹⁷O", "count": 1, "place_Å": "2.37 2.45 1.75", "from_the_nearest_atom_with_the_most_spin_Å": 4.4, "neighbours": "2 Si at 1.62 to 1.63 Å", "spin_on_each_atom": {"HSE06": 0.005, "DD-PBE0": 0.005, "r²SCAN": 0.005, "PBEsol": 0.006}, "spin_in_its_sphere_in_HSE06": {"s": 0.001, "p": 0.003}, "isotropic_a_MHz": {"HSE06": -4.87, "DD-PBE0": -4.65, "r²SCAN": -5.62, "PBEsol": -6.08}, "core's_part_of_a_in_HSE06_MHz": 0.49, "axial_b_MHz": {"HSE06": -0.79, "DD-PBE0": -0.77, "r²SCAN": -0.84, "PBEsol": -0.87}, "principal_values_in_HSE06_MHz": [-6.44, -4.11, -4.04], "axis_of_b_in_HSE06": "0.55 -0.17 0.82", "quadrupole_coupling_eQVzz/h_MHz": {"HSE06": -5.52, "DD-PBE0": -5.55, "r²SCAN": -5.26, "PBEsol": -5.2}, "η_in_HSE06": 0.06}, {"nucleus": "¹⁷O", "count": 1, "place_Å": "2.42 2.42 -3.05", "from_the_nearest_atom_with_the_most_spin_Å": 3.78, "neighbours": "2 Si at 1.62 Å", "spin_on_each_atom": {"HSE06": 0.002, "DD-PBE0": 0.001, "r²SCAN": 0.002, "PBEsol": 0.002}, "isotropic_a_MHz": {"HSE06": -2.65, "DD-PBE0": -2.44, "r²SCAN": -3.16, "PBEsol": -3.93}, "core's_part_of_a_in_HSE06_MHz": -0.08, "axial_b_MHz": {"HSE06": -0.2, "DD-PBE0": -0.19, "r²SCAN": -0.19, "PBEsol": -0.22}, "principal_values_in_HSE06_MHz": [-3.04, -2.51, -2.39], "axis_of_b_in_HSE06": "0.97 -0.14 -0.21", "quadrupole_coupling_eQVzz/h_MHz": {"HSE06": -5.25, "DD-PBE0": -5.29, "r²SCAN": -5.0, "PBEsol": -4.95}, "η_in_HSE06": 0.06}], "agreement_between_methods": {"about": "Each is against HSE06. The overlap is 1 − Σ|s − s′|/Σ(|s| + |s′|) over all atoms, and is 1 where their spins are the same. The counts and the mean are over the shells above that have a principal value of 5 MHz or more in HSE06, and the mean is of the changes' sizes, in the principal value whose axis lies nearest to that of HSE06's largest.", "DD-PBE0": {"overlap_of_the_atoms'_spins": 1.0, "shells_with_the_same_sign_of_a": "6 of 6", "same_strongest_shell": true, "mean_change_in_the_largest_principal_value_percent": 1}, "r²SCAN": {"overlap_of_the_atoms'_spins": 0.99, "shells_with_the_same_sign_of_a": "6 of 6", "same_strongest_shell": true, "mean_change_in_the_largest_principal_value_percent": 11}, "PBEsol": {"overlap_of_the_atoms'_spins": 0.97, "shells_with_the_same_sign_of_a": "6 of 6", "same_strongest_shell": true, "mean_change_in_the_largest_principal_value_percent": 6}}, "host_crystal": {"space_group": "Cmc2_1", "primitive_cell_Å": ["0.0000 0.0000 4.8559", "4.4423 2.7505 0.0000", "-4.4423 2.7505 0.0000"], "supercell_matrix": [[-2, 2, 1], [-2, -2, -1], [0, -2, 1]], "nearest_image_Å": 13.5}, "run_times": ["a rough start in PBEsol or PBEsol+U, an HSE06 relaxation, and the couplings in HSE06 and then in the three other methods, in VASP (160 atoms): 4,171 s on 16 vCPUs (AMD EPYC)."]}